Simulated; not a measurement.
{"film": "amorphous In–Zn oxide (In:Zn = 5:1)", "defect": "one F in place of an O", "method": "Plane-wave PAW DFT in our DFT code, at the one k-point (¼, ¼, ¼) and at the film's own fixed lattice. r²SCAN found the structures, with the middle of a smooth cutoff at 330 eV in the searches and then at 540 eV. HSE06, DD-PBE0 and HISS are single points at those structures, at 510 eV. DD-PBE0 has 1/ε∞ = 0.244 of exact exchange, by the film's calculated ε∞, and HISS is a double range-separated hybrid. An even number of electrons was relaxed without spin, and then tested for a lower magnetic state in r²SCAN, but not in the hybrids. \"HSE06, relaxed\" is no single point, but has each structure converged again in HSE06. At each charge DFT relaxed starting structures about the site. Where a first round of those gave a form of the wanted sort, with an even number of electrons, a learned potential proposed more. The lowest form of that sort was taken, which needn't be the lowest in the cell. Where hops were searched, it then settled, step by step, into any lower minimum that it reaches with its charge kept, either over less than 0.2 eV or, if that minimum is no hop away, by a way no higher than its lowest hop. The film wasn't annealed about it. At +1 it's the ion F⁻ at the chosen O's site, or within 2.5 Å of it. At −1, r²SCAN searched for a form that traps two further electrons on metals, of which one lies within 4.2 Å of that site or of the ion. Where there is none, or the level (+1/−1) lies over the conduction edge, it's a shallow donor as far as this search shows, and any such trap is at most metastable. Its starts had the ion at or beside its site, so that form and level are for an ion that has had no time to diffuse away. Parting into a neutral vacancy and a distant ion is often lower, and is estimated apart, where both were calculated. That adds the vacancy's formation energy to that of the added ion that is its cell's lowest in r²SCAN, with no interaction or barrier. Charge 0 wasn't searched, since all three traps of one electron that we tested gave it to the band in a larger cell. A formation energy has the Fermi level at the same method's conduction edge, counts F from ½F₂ and O from ½O₂ at rest, and has Kumagai and Oba's correction for a charge's images. A level (q/q′) is the Fermi level at which those charges' lowest forms tie. Unless they say otherwise, levels are counted from the same method's conduction edge in the perfect cell, with its atoms at rest, so a positive one is in the band. The valence edge is that cell's highest filled level, and a level under it means that the holes would rather be in the band. Two charges' forms may lie at different places, and what is calculated from both then includes the energy of that move. A site that has no such form, as one that traps nothing, has no value. Two sites that lead to one form count once. Each quantity is over the sites that have it in all the methods shown, if there are at least four, and a method that lacks over a fifth of its sites isn't shown. Any groups are by the metals about the defect's anion, or for a level or a filling about the O that was taken out.", "film's_making": "The film is modelled by 7 cubic, periodic and stoichiometric cells of 174 atoms, with no surface and no hydrogen of their own. A learned potential cooled each from a melt, at 30 K/ps from 1,900 to 700 K, at no pressure. Most compositions were cooled more slowly, but those like this one then tend to crystallise. 1 more of this film's cells was dropped for beginning to crystallise. r²SCAN relaxed the cells to zero pressure, though a cube keeps a shear stress of about 1 GPa, and aged them: it put a vacancy (neutral, and +2) or a proton at each O, or a hydride beside each metal atom, relaxed, undid that and relaxed again, and kept any form that was over 0.04 eV lower with no O–O or metal–metal bond. A wider search can still find lower ones. A sputtered or ALD film isn't made so, and its structure may differ.", "known_errors": {"levels": "At 30 sites of ten such defects in three compositions, r²SCAN's search was repeated with up to twice the starts and other random shakes. Of their 55 forms, 51 kept their energy within 0.05 eV. The other four differed by 0.3 to 0.5 eV (20 to 35% of r²SCAN's mean gap), two each way, so a search can miss a lower form. The two that fell were among the five traps beside F or Cl, so the level (+1/−1) may well be too high, there by 0.15 eV. In cells four times as large, relaxed again in r²SCAN at the lower cutoff and with no new search, 55 formation energies moved by 0.13 eV, and 39 levels by 0.12 (root mean squares; both about 9% of that gap). Those of charged added O, of two holes and of two trapped electrons moved by up to 0.5. At the same structures, 16 r²SCAN levels differed in VASP by 0.04 eV, and 47 formation energies by 0.08 (root mean squares; 3 and 6% of that gap). From each method's conduction edge, 27 two-electron levels of added O, and of N, F or Cl in an O's place, lay on average 0.60 eV higher in r²SCAN than in the RPA with G₀W₀'s edge, and 0.42 higher in HSE06 (20 and 14% of G₀W₀'s gap). DD-PBE0's and HISS's differed from the RPA's by 2 and 4% of it (root mean squares)."}, "lab_check": {"levels": "No energy or level of this defect in an amorphous film was compared with a measurement, so those and their trends with composition are unchecked. In crystals, the enthalpies of making ZnF₂ and GaF₃ from their metals' oxides and F₂, with O₂ given off, were compared with measured ones, at 298 K and with r²SCAN's harmonic modes. HSE06's were 2.5% off (0.05 eV for each F; a root mean square), within our bar of 0.2 eV, r²SCAN's and DD-PBE0's 3%, and HISS's 6%. In crystalline In₂O₃ and ZnO, r²SCAN's search found no form that traps further electrons. That agrees with measured films of In₂O₃ and (Mg,Zn)O, in which F is a shallow donor, though most of their F gives no carrier. HSE06's gap of amorphous InGaZnO₄ is 21% under measured ones, and DD-PBE0's and HISS's are 8 to 9% over."}, "density_g/cm³": 6.63, "sites": "14 in 7 cells, each an O that was chosen at random, apart from its cell's others", "of_which_are_in_a_lower_form_of_their_cell,_to_which_the_defect_led,_and_needn't_be_typical": 1, "of_which_had_their_hops_searched,_and_so_could_settle_lower": 14, "mean_gap_eV": {"r²SCAN": 0.85, "HSE06": 1.87, "DD-PBE0": 2.5, "HISS": 2.77, "HSE06, relaxed": 1.95}, "sites_with_a_form_from_r²SCAN's_search,_by_charge": {"+1": 14, "−1": 12}, "sites_with_no_trap_for_further_electrons_at_the_defect_in_r²SCAN,_which_alone_searched_them": 2, "sites_with_both_even_charges,_by_the_stablest_at_the_conduction_edge": {"r²SCAN": {"+1": 12}, "HSE06": {"+1": 12}, "DD-PBE0": {"+1": 12}, "HISS": {"+1": 12}, "HSE06, relaxed": {"+1": 9}}, "the level (+1/−1) from the conduction edge, in eV": {"sites": 12, "mean": {"r²SCAN": 1.36, "HSE06": 1.23, "DD-PBE0": 0.95, "HISS": 0.97}, "standard_deviation": {"r²SCAN": 0.35, "HSE06": 0.31, "DD-PBE0": 0.31, "HISS": 0.3}, "least": {"r²SCAN": 0.78, "HSE06": 0.73, "DD-PBE0": 0.46, "HISS": 0.47}, "most": {"r²SCAN": 1.95, "HSE06": 1.74, "DD-PBE0": 1.48, "HISS": 1.47}, "note": "It leaves out the 2 at which r²SCAN found no trap. At 12 of the 12 the trap is shallow in r²SCAN, and a larger cell may not hold it."}, "the formation energy at charge +1, in eV": {"sites": 14, "mean": {"r²SCAN": -1.9, "HSE06": -1.74, "DD-PBE0": -1.46, "HISS": -1.39, "HSE06, relaxed": -1.69}, "standard_deviation": {"r²SCAN": 0.22, "HSE06": 0.22, "DD-PBE0": 0.22, "HISS": 0.25, "HSE06, relaxed": 0.22}, "least": {"r²SCAN": -2.26, "HSE06": -2.12, "DD-PBE0": -1.84, "HISS": -1.81, "HSE06, relaxed": -2.05}, "most": {"r²SCAN": -1.53, "HSE06": -1.36, "DD-PBE0": -1.08, "HISS": -1.01, "HSE06, relaxed": -1.28}, "HSE06's_mean_by_the_metals": {"In2Zn": "-1.88 at 3 sites", "In3": "-1.58 at 5 sites"}, "note": "At 2 of the 14 sites r²SCAN found no trap for further electrons at the defect."}, "the formation energy at charge −1, in eV": {"sites": 12, "mean": {"r²SCAN": 0.82, "HSE06": 0.73, "DD-PBE0": 0.45, "HISS": 0.57}, "standard_deviation": {"r²SCAN": 0.71, "HSE06": 0.63, "DD-PBE0": 0.63, "HISS": 0.58}, "least": {"r²SCAN": -0.3, "HSE06": -0.27, "DD-PBE0": -0.57, "HISS": -0.48}, "most": {"r²SCAN": 1.98, "HSE06": 1.74, "DD-PBE0": 1.5, "HISS": 1.58}, "note": "At 2 of the 14 sites r²SCAN found no trap for further electrons at the defect. At 12 of the 12 the trap is shallow in r²SCAN, and a larger cell may not hold it."}, "the energy of filling the same site's vacancy from ½F₂, from charge +2 to +1, with electrons at the conduction edge, in eV": {"sites": 10, "mean": {"r²SCAN": -4.01, "HSE06": -3.93, "DD-PBE0": -4.22, "HISS": -4.64, "HSE06, relaxed": -3.96}, "standard_deviation": {"r²SCAN": 0.47, "HSE06": 0.47, "DD-PBE0": 0.47, "HISS": 0.48, "HSE06, relaxed": 0.47}, "least": {"r²SCAN": -4.5, "HSE06": -4.41, "DD-PBE0": -4.69, "HISS": -5.13, "HSE06, relaxed": -4.46}, "most": {"r²SCAN": -2.93, "HSE06": -2.94, "DD-PBE0": -3.23, "HISS": -3.77, "HSE06, relaxed": -3.01}, "note": "Those that have it needn't be typical."}, "the Fermi level at which the ion at charge +1 would take two electrons and part into a neutral vacancy and a distant ion, from the conduction edge, in eV": {"sites": 9, "mean": {"r²SCAN": 1.24, "HSE06": 1.12, "DD-PBE0": 0.85, "HISS": 0.86, "HSE06, relaxed": 1.08}, "standard_deviation": {"r²SCAN": 0.41, "HSE06": 0.42, "DD-PBE0": 0.42, "HISS": 0.48, "HSE06, relaxed": 0.4}, "least": {"r²SCAN": 0.5, "HSE06": 0.41, "DD-PBE0": 0.12, "HISS": 0.02, "HSE06, relaxed": 0.41}, "most": {"r²SCAN": 1.87, "HSE06": 1.82, "DD-PBE0": 1.54, "HISS": 1.64, "HSE06, relaxed": 1.77}, "note": "Those that have it needn't be typical. At 5 of the 9 the vacancy is shallow in r²SCAN."}, "the energy of filling the same site's vacancy from ½F₂, from charge 0 to +1, with electrons at the conduction edge, in eV": {"sites": 9, "mean": {"r²SCAN": -5.42, "HSE06": -5.08, "DD-PBE0": -4.81, "HISS": -5.26, "HSE06, relaxed": -5.03}, "standard_deviation": {"r²SCAN": 0.7, "HSE06": 0.72, "DD-PBE0": 0.73, "HISS": 0.84, "HSE06, relaxed": 0.7}, "least": {"r²SCAN": -6.69, "HSE06": -6.47, "DD-PBE0": -6.21, "HISS": -6.86, "HSE06, relaxed": -6.4}, "most": {"r²SCAN": -4.09, "HSE06": -3.79, "DD-PBE0": -3.51, "HISS": -3.76, "HSE06, relaxed": -3.79}, "note": "Those that have it needn't be typical."}}